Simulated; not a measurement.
{"formula": "BaIr4Ga6", "space_group": "P-6m2", "property": "orbital make-up of the electronic states", "method": {"name": "r²SCAN, with Löwdin's projections of the states", "program": "our DFT code", "known_error": "In our tests on 61 crystals, our DFT code and VASP agreed within 0.05 eV on a centre and 1 point on a share nine times in ten, but another choice of orbitals often changes a share by 10 to 60% of itself, and typically moves a centre by 0.1 eV, or by 0.3 for an early metal's d and 0.7 for a metal's p."}, "notes": ["Our DFT code projects the states on free atoms' orbitals, made orthogonal by Löwdin's method, and our own script averages over energy, so counts and shares are approximate.", "A shell's centre is the mean energy of the middle 80% of its filled states, over all its element's atoms, and its marks are the means around their 10% and 90% points. Its count includes its share of the bonds, so a formally empty shell has one too.", "Energies are from the Fermi level, and states are counted down to −12 eV, or −17 for Ba 5p, Ga 4s and Ga 4p. A shell may have gaps between its marks, so its centre is a mean and needn't be a level. Weight in a distant band can pull a mark far out, and the centre too.", "Densities of states are of both spins, and are converged to about 5%, except beside narrow peaks and in dips. Those at the Fermi level are averaged over about 0.1 eV, so beside a steep edge they take in its tail.", "The rest of the states lies in shells that aren't named, such as most elements' outer s, or in no orbital, as between the atoms. Most metals' empty p shells aren't projected on, so their neighbours' counts and shares take in part of that weight.", "The empty d shell of Ba is projected on for the shares, and not for the counts.", "The d shell of Ba is wide enough to take in part of the neighbours' states, so its weight at the Fermi level can be too high.", "These states are calculated without spin–orbit coupling, which would split Ba 5p and Ir 5d."], "structure": {"cell": {"a": 7.415, "c": 3.987}, "sites": [["Ba", "1a", 0, 0, 0], ["Ir", "1c", "1/3", "2/3", 0], ["Ir", "3k", 0.7922, 0.2078, 0.5], ["Ga", "3j", 0.5319, 0.4681, 0], ["Ga", "3k", 0.1979, 0.8021, 0.5]], "relaxed_in": "r²SCAN", "starting_structure": "a calculated one from the Alexandria database"}, "values": {"filled_shells": {"Ba 5p": {"electrons_per_atom": 5.9, "centre_eV": -12.72, "lower_mark_eV": -13.0, "upper_mark_eV": -10.1}, "Ir 5d": {"electrons_per_atom": 8.1, "centre_eV": -2.54, "lower_mark_eV": -4.9, "upper_mark_eV": -0.9}, "Ga 4s": {"electrons_per_atom": 1.2, "centre_eV": -6.58, "lower_mark_eV": -9.6, "upper_mark_eV": -2.2}, "Ga 4p": {"electrons_per_atom": 2.0, "centre_eV": -3.89, "lower_mark_eV": -8.8, "upper_mark_eV": -0.8}}, "states_at_the_fermi_level_per_eV_per_atom": 0.41, "mean_states_per_eV_per_atom_in_ranges_from_the_fermi_level": {"−1.5 to 0 eV": 0.79, "−0.3 to 0 eV": 0.4, "0 to 0.3 eV": 0.37, "0 to 1.5 eV": 0.38}, "shares_at_the_fermi_level_percent": {"Ir 5d": 40, "Ga 4p": 38, "Ba 5d": 7, "Ga 4s": 7, "the rest": 8}, "states_at_the_fermi_level_per_eV_per_atom_of_its_element": {"Ba 5d": 0.32, "Ir 5d": 0.45, "Ga 4s": 0.051, "Ga 4p": 0.29}}, "ground_state": {"method": "r²SCAN", "program": "our DFT code", "energy_above_hull_meV_per_atom": 110, "magnetic_order": "none"}, "notes_on_the_results": {"notes": ["Within 1.5 eV of the Fermi level the density of states, per eV and atom and averaged over about 0.1 eV, is highest (1.50) at −1.45 eV. It stays above half of that from −2.73 to −0.88 eV, which reaches beyond those 1.5 eV. Within 1.5 eV of the Fermi level it is lowest (0.25) at the upper end of that range."]}, "run_times": {"this_property": ["Our DFT code, r²SCAN single point with density of states, 2 runs (11 atoms, 324 k-points, 1,700-point k-mesh for the density of states): 17 to 25 s each on 16 vCPUs (AMD EPYC).", "Of these, the runs added for the analysis of the shells (methods run: r²SCAN) used 6.7 vCPU-minutes.", "Of these, the runs added for the analysis of the Fermi level (methods run: r²SCAN) used 4.5 vCPU-minutes.", "A calculation may also rest on runs that weren't added for it."]}}